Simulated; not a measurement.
{"formula": "Ti9O17", "space_group": "P-1", "property": "magnetic ground state among collinear orders", "method": {"name": "r²SCAN+U (U = 1.4 eV on Ti)", "program": "dft", "known_error": "On oxides and halides with a U in our tests, it told rightly whether a magnet has a net moment or is an antiferromagnet in 158 of 184, missed measured ordered moments by 0.3 μB on average, and gave an order to 10 of 11 that really have none."}, "notes": ["The moments are spins alone, and a site's is that within a sphere whose radius is about 0.4 of its atom's shortest bond.", "A label such as Ti4 counts that element's sites, in the structure's order.", "A U can give moments to a compound with one d electron that really has none, as it does the metal SrVO₃, and VO₂, whose ions really pair."], "caution": "Some of these results are doubtful; see the notes after them.", "structure": {"cell": {"a": 5.552, "b": 7.138, "c": 14.78, "alpha": 96.51, "beta": 90.69, "gamma": 108.36}, "sites": [["Ti", "1a", 0, 0, 0], ["Ti", "1c", 0, 0.5, 0], ["Ti", "2i", 0.1577, 0.3993, 0.775], ["Ti", "2i", 0.1651, 0.902, 0.7737], ["Ti", "2i", 0.252, 0.4092, 0.3386], ["Ti", "2i", 0.2609, 0.9103, 0.3436], ["Ti", "2i", 0.2964, 0.3107, 0.5418], ["Ti", "2i", 0.3032, 0.8103, 0.5451], ["Ti", "2i", 0.4193, 0.8026, 0.1174], ["Ti", "2i", 0.4274, 0.3, 0.1101], ["O", "2i", 0.0384, 0.8224, 0.4543], ["O", "2i", 0.0415, 0.1144, 0.7281], ["O", "2i", 0.0503, 0.6303, 0.1252], ["O", "2i", 0.0944, 0.7578, 0.6432], ["O", "2i", 0.1294, 0.2881, 0.0367], ["O", "2i", 0.1413, 0.6156, 0.3065], ["O", "2i", 0.1985, 0.263, 0.2241], ["O", "2i", 0.211, 0.0277, 0.8933], ["O", "2i", 0.2851, 0.686, 0.805], ["O", "2i", 0.2948, 0.0157, 0.0788], ["O", "2i", 0.2924, 0.5317, 0.4772], ["O", "2i", 0.3481, 0.1882, 0.4051], ["O", "2i", 0.351, 0.6624, 0.987], ["O", "2i", 0.384, 0.449, 0.658], ["O", "2i", 0.4664, 0.1132, 0.5694], ["O", "2i", 0.4576, 0.413, 0.8439], ["O", "2i", 0.4886, 0.9487, 0.2495]], "relaxed_in": "r²SCAN+U (U = 1.4 eV on Ti)", "starting_structure": "a measured one from the Crystallography Open Database"}, "values": {"magnetic_order": "antiferromagnetic", "kind_of_order_is_decided_in_this_method": true, "net_moment_μB_per_formula_unit": 0.0, "site_moments_μB": {"Ti4": [0.06, -0.06], "Ti6": [0.11, -0.11], "Ti8": [0.51, -0.51], "Ti9": [0.58, -0.58]}, "list_of_orders": [{"order": "the ground state's order (spins opposed in all of the Ti8–Ti8 pairs at 3.32 Å, all of the Ti9–Ti9 pairs at 4.64 Å, all of the Ti8–Ti8 pairs at 4.68 Å, all at 5.19 Å and none of the Ti8–Ti9 pairs at 5.38 Å)", "energy_meV_per_magnetic_atom": -7.3}, {"order": "spins opposed in all of the Ti8–Ti8 pairs at 3.32 Å, all of the Ti9–Ti9 pairs at 4.64 Å, none of the Ti8–Ti8 pairs at 4.68 Å, all at 5.19 Å and none of the Ti8–Ti9 pairs at 5.38 Å", "energy_meV_per_magnetic_atom": -6.0}, {"order": "spins opposed in all of the Ti8–Ti8 pairs at 3.32 Å, all of the Ti9–Ti9 pairs at 4.64 Å, all of the Ti8–Ti8 pairs at 4.68 Å, all at 5.19 Å and all of the Ti8–Ti9 pairs at 5.38 Å", "energy_meV_per_magnetic_atom": -5.9}, {"order": "parallel spins", "energy_meV_per_magnetic_atom": 0}]}, "ground_state": {"method": "r²SCAN+U", "program": "dft", "energy_above_hull_meV_per_atom": 4}, "notes_on_the_results": {"notes": ["By their coarse meshes of k-points, the list's energies can be several meV off.", "Spins are opposed in all of the Ti8–Ti8 pairs at 3.32 Å and in all of the Ti9–Ti9 pairs at 4.64 Å. The spins form alternating (0 1 −1) layers, 2.7 to 3.7 Å apart.", "This is the lowest state found from 35 collinear starts. The list's distances and energies, per magnetic atom, are from rougher runs with fewer k-points, on the structure relaxed from parallel spins. With the full k-points, and relaxed only where that promised a gain, this state lies 7.3 meV per magnetic atom below parallel spins. The list leaves out further states, from −5.4 up. The atoms that count as magnetic here are 2/9 of the Ti.", "The electrons with a U may settle in several states, and this is the lowest that a search found in this cell."]}}